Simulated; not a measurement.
{"formula": "BaGd2S4", "space_group": "Pnma", "property": "magnetic ordering temperature, exchange couplings and magnons", "method": {"name": "r²SCAN+rVV10 fit to collinear orders' energies, with a classical Monte Carlo", "program": "The DFT code and UppASD 6.0.2", "known_error": "Our tests had too few crystals with such spins to give its error."}, "notes": ["These values belong to the calculated collinear order, which may well not be the real one, and another order would have others.", "The couplings are from the energies of collinear orders, with the relaxed crystal held. 12 runs were made, in cells of up to 56 atoms. The k-meshes have 12 points.", "The model leaves out anisotropy, which can hold a collinear order against a small gain.", "The Curie–Weiss temperature is much rougher than an ordering temperature, and can have the wrong sign where couplings compete.", "A coupling's neighbours are the number of such pairs that an atom of its first site has, on average.", "With the same couplings, quantum spins S would have mean-field and Curie–Weiss temperatures (S + 1)/S times as large as these classical ones.", "The model leaves out the spins' dipolar energy, which matters where they order at a few kelvin.", "An element's sites are numbered as they come in the structure.", "The remaining notes are on the crystal's structure and ground state.", "The gap in r²SCAN+rVV10 is typically 20 to 30% too narrow, by our tests.", "r²SCAN+rVV10 can choose the wrong magnetic order, or give one to a crystal that really has none."], "caution": "Some of these results are doubtful; see the notes after them.", "structure": {"cell": {"a": 12.236, "b": 4.077, "c": 14.593}, "sites": [["Ba", "4c", 0.2442, 0.25, 0.1605], ["Gd", "4c", 0.0717, 0.25, 0.3919], ["Gd", "4c", 0.0777, 0.25, 0.8972], ["S", "4c", 0.0798, 0.25, 0.5786], ["S", "4c", 0.2908, 0.25, 0.8318], ["S", "4c", 0.3725, 0.25, 0.5224], ["S", "4c", 0.4804, 0.25, 0.2827]], "relaxed_in": "r²SCAN+rVV10", "starting_structure": "a calculated one from the Materials Project"}, "values": {"neel_temperature_K": null, "mean_field_temperature_K": null, "curie_weiss_temperature_K": -7.6, "model_keeps_the_order": false, "magnon_bandwidth_meV": null, "mean_spins_with_what_they_induce_μB": {"Gd1": 7.0, "Gd2": 7.0}, "chief_couplings": [{"pair": "Gd1–Gd1", "distance_Å": 4.08, "neighbours": 2, "spins": "parallel", "J_meV": -0.35}, {"pair": "Gd1–Gd1", "distance_Å": 4.14, "neighbours": 2, "spins": "opposed", "J_meV": -0.54}, {"pair": "Gd2–Gd2", "distance_Å": 4.08, "neighbours": 2, "spins": "parallel", "J_meV": -0.5}, {"pair": "Gd2–Gd2", "distance_Å": 4.09, "neighbours": 2, "spins": "opposed", "J_meV": -0.66}, {"pair": "Gd1–Gd2", "distance_Å": 4.75, "neighbours": 2, "spins": "opposed", "J_meV": -0.04}, {"pair": "Gd1–Gd2", "distance_Å": 5.03, "neighbours": 2, "spins": "parallel", "J_meV": 0.05}, {"pair": "Gd1–Gd2", "distance_Å": 6.78, "neighbours": 1, "spins": "parallel", "J_meV": 0.06}]}, "ground_state": {"method": "r²SCAN+rVV10", "program": "dft", "energy_above_hull_meV_per_atom": 0, "magnetic_order": "antiferromagnetic", "kind_of_order_is_decided_in_this_method": false}, "notes_on_the_results": {"notes": ["They are fitted to E = −Σ J e·e over pairs of unit vectors, so a positive J favours parallel spins. There are 7 couplings, out to 6.8 Å, which take in those of longer bonds. The model lacks a coupling between spins two steps apart along a row of neighbours, at 8.2 Å, which no order in a merely doubled cell can show. The fit misses the energies by 0.01 meV per spin, where those energies span 1.5 meV per spin. One of the orders lies 0.10 meV per spin below the calculated order.", "All of one atom's couplings add up to: Gd1 +0.62, Gd2 +0.57 meV. In such a sum each counts as positive where it favours this order. In the model, parallel spins lie 1.3 meV per spin above this order, with the structure held.", "Cooled in UppASD, the model ends in a spiral or canted state, 0.30 meV per spin below this order. That gain is 50.2% of the cooled state's energy. In that state the Gd2–Gd2 pairs at 4.08 Å that are parallel in this order have a mean cosine of −0.75, and the Gd1–Gd1 pairs at 4.08 Å that are parallel in this order have a mean cosine of −0.75.", "In a classical Monte Carlo (UppASD) the cooled state orders at 1.5 K, against 4.9 K in mean field. Since that state isn't the collinear order that was calculated, neither of its temperatures is given as a value.", "The remaining notes are on the crystal's structure and ground state.", "The magnetic order is undecided, since the lowest states are too close to rank with confidence.", "The gap depends on the order: in r²SCAN+rVV10 and on the same k-points, another state, with a net moment of 3.5 μB per formula unit, has a gap that is 0.06 eV narrower."]}, "run_times": {"this_property": ["r²SCAN+rVV10 single point, 12 runs (12 k-points, spin-polarised): from 15 s (28 atoms) to 65 s (56 atoms) on 16 vCPUs (AMD EPYC), summing to 5.4 min.", "UppASD, classical Heisenberg Monte Carlo temperature scan with the model's ground state (8 spins and 36 couplings per cell, supercells of some thousands of spins): 26 s on 16 vCPUs (Intel Xeon).", "Together these used 93 vCPU-minutes."]}}